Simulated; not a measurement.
{"material": "amorphous SiO₂/largely crystalline HfO₂ with an oxide layer of 50% Dy and 50% Hg", "family": "dipole layers between amorphous silica and largely crystalline hafnia", "design": {"dopant": "Hg", "codopant": "Dy", "share": 50}, "added_cations_1e14_per_cm2": {"Dy": 3.63, "Hg": 3.63}, "method": "Learned potentials made this structure. NEP89 quenched the two films, and PET-MAD relaxed them, and then, with every mass set to 25 u, melted the middle of the stack at 5000 K, held it at 3200 K for 4.5 ps, cooled it to 1400 K in 9 ps and then to 100 K, and relaxed it. r²SCAN in our DFT code at 500 eV (PAW, Γ point, dipole correction) then relaxed it for up to 12 steps, towards 0.12 eV/Å. Atoms tagged 0 stayed where the potentials put them, and those tagged 2 moved as one body. The undoped stacks' and crystalline oxides' values were calculated beforehand in our DFT code, with the same PAW files. A threshold shift is the vacuum step of a blank, which is the same stack with a layer of HfO₂, less this stack's. The learned potential is poor for open 4f shells, so it melted Y in place of Dy, and only the DFT relaxation tells the two apart. There Dy is trivalent, with its 4f electrons held in the core, so their levels are left out of the gap.", "check_against_measurements": "This method missed its check: for six elements, differences between mean shifts were 0.32 V off, where 0.25 was allowed and predicting no change gives 0.44. That supports a large change's direction, and not its size. The other quantities are unchecked. Measured with Dy alone, in other stacks: about −0.25 V from a 1 nm cap, of which an unknown share reached the interface (Van Elshocht et al., Journal of Vacuum Science and Technology B 27, 209, 2009). No measured shift was compared for Hg.", "limits": "There is no silicon channel, gate metal or fixed charge, and the layer was put at the interface by hand. The potentials have no explicit long-range electrostatics. PET-MAD's energies favour large dipoles more than r²SCAN's do, so it probably exaggerates differences between layers. The slab's free faces can set its gap. The melt's height is fixed by an assumed volume for each oxide, which the added thickness mostly repeats.", "note": "This is one small glass. Its step scatters from glass to glass by 0.6 to 1.2 V, depending on the layer, so only the mean of many is a prediction. A state's shares are as our DFT code divides it among the atoms, and another division would give other shares.", "caution": "Some of these results are doubtful; see the notes after them.", "zero_of_the_shifts": "The blank only adds HfO₂ to HfO₂, which should shift nothing, yet its vacuum step lies 0.26 ± 0.05 V from that of the stack with no layer, for an unknown cause. So the zero of these shifts is unsure by about that much, and those from the blank were mostly more negative than the measured ones.", "r2SCAN": {"vacuum_step_hafnia_less_silica_eV": -0.608, "slab_gap_eV": 2.296, "highest_filled_state_shares": {"Si": 0.0, "O": 0.95, "Hf": 0.05, "Hg": 0.0, "Dy": 0.0}, "lowest_empty_state_shares": {"Si": 0.02, "O": 0.52, "Hf": 0.04, "Hg": 0.41, "Dy": 0.02}, "threshold_shift_V": -0.784, "largest_force_left_eV_per_angstrom": 1.087, "dopants": {"Dy": {"effective_coordination_number": 5.41, "oxygen_bond_angstrom": 2.243, "share_of_its_oxygens_on_Si": 0.29, "share_of_its_oxygens_on_Hf": 0.65}, "Hg": {"effective_coordination_number": 2.75, "oxygen_bond_angstrom": 2.101, "share_of_its_oxygens_on_Si": 0.45, "share_of_its_oxygens_on_Hf": 0.55}}, "Si_O_Si_bridges": 44, "oxygens_on_one_Si": 8, "O_O_bonds": 0}, "structure_from_the_learned_potentials": {"cell_angstrom": [10.5, 10.5, 29.0], "elements": "Si O O O O O O O O O Si Si O Si O O O O O Si O O Si Si Si O O Si O O O O O Si Si Si Si O O O Si O Si O O Si O Si O O O O O O O Si Si O O Si O Si Si O O Si O O O O O Si Hf Hf O Hf Hf O O O Hf O Hf O O O O O O O O O O O Hf Hf O O O O O O O O O O O Hf O O O Hf O Hf Hf O Hf O O Hf O Hf Hf O O Hf O O Hf O O Hf Hf O Hf O O O Hf O Hf O O Hf Hg O O O Dy O O Dy Hg Dy Hg O Dy O O O O Hg", "tags": "010010000000111110100001100110100011110101010110101010110010011000011110111212122212222222211122112221121221121212111212122211122111212111121221111111111111111111", "positions_angstrom": [[1.001, 0.464, 6.247], [0.563, 9.085, 9.975], [0.733, 9.462, 5.62], [10.414, 1.648, 5.905], [2.342, 9.403, 11.766], [9.079, 9.995, 8.584], [3.467, 5.588, 7.459], [7.79, 6.24, 5.259], [2.524, 7.428, 5.634], [0.857, 7.606, 7.572], [3.625, 1.691, 6.71], [9.263, 5.832, 5.841], [8.321, 1.869, 12.854], [3.654, 9.415, 12.726], [8.352, 0.718, 15.329], [7.31, 4.274, 12.196], [5.265, 4.309, 15.013], [1.061, 4.887, 7.808], [10.203, 9.42, 12.45], [0.24, 6.236, 8.201], [2.949, 3.075, 7.197], [9.174, 3.035, 7.938], [0.988, 7.881, 5.969], [7.775, 5.504, 11.22], [2.885, 4.355, 11.323], [4.939, 6.402, 5.31], [7.831, 2.153, 5.88], [9.035, 1.811, 14.336], [0.183, 6.275, 9.768], [4.55, 7.909, 7.391], [4.647, 1.537, 10.179], [6.599, 3.22, 7.938], [0.977, 0.293, 7.852], [2.572, 4.368, 8.071], [7.318, 2.682, 11.854], [0.079, 10.41, 9.155], [0.323, 5.9, 11.317], [7.257, 9.015, 10.454], [10.41, 6.859, 5.249], [4.895, 8.353, 12.22], [3.802, 6.824, 6.426], [7.763, 2.445, 10.291], [9.294, 2.764, 6.315], [7.911, 4.874, 9.691], [5.089, 1.95, 6.043], [5.784, 8.239, 10.77], [2.909, 4.263, 9.662], [7.906, 3.385, 8.915], [3.185, 2.825, 11.884], [3.947, 0.714, 7.944], [4.152, 0.451, 12.619], [9.305, 6.053, 7.466], [0.179, 1.23, 10.077], [6.349, 5.993, 7.42], [3.823, 5.391, 12.082], [4.413, 1.77, 11.746], [7.565, 9.588, 8.914], [6.233, 4.165, 5.484], [0.996, 7.208, 11.974], [6.339, 5.727, 5.814], [6.504, 0.295, 8.689], [4.94, 0.314, 9.169], [0.886, 8.77, 11.535], [2.498, 0.951, 5.799], [7.126, 8.416, 7.895], [6.422, 2.822, 6.351], [9.533, 4.225, 5.589], [9.288, 5.796, 11.808], [5.521, 7.08, 9.646], [5.839, 2.274, 12.297], [4.768, 9.43, 9.982], [5.906, 7.376, 8.126], [2.044, 3.926, 19.528], [0.614, 3.534, 15.813], [0.173, 9.42, 20.09], [8.903, 7.03, 23.322], [5.323, 8.828, 19.361], [1.899, 8.284, 21.738], [3.863, 4.39, 20.194], [1.902, 0.309, 21.933], [3.652, 9.696, 22.222], [5.402, 8.284, 21.74], [7.278, 5.477, 18.674], [0.155, 5.88, 23.746], [3.652, 3.073, 23.693], [8.902, 5.557, 21.936], [0.152, 8.32, 23.695], [5.4, 3.034, 21.737], [7.148, 3.072, 23.692], [7.151, 8.322, 23.698], [3.653, 0.633, 23.746], [2.033, 9.752, 17.857], [0.067, 4.205, 20.037], [1.393, 1.898, 19.327], [3.652, 4.445, 22.222], [0.152, 9.695, 22.224], [2.475, 3.336, 15.355], [5.888, 4.086, 17.835], [0.153, 3.072, 23.691], [7.151, 0.633, 23.751], [1.902, 3.035, 21.737], [3.221, 9.083, 14.21], [5.706, 9.64, 17.436], [3.653, 5.882, 23.749], [8.365, 9.238, 17.495], [8.901, 8.284, 21.74], [5.404, 0.309, 21.932], [3.029, 0.895, 18.59], [0.992, 3.944, 17.75], [5.401, 5.559, 21.933], [1.732, 6.052, 19.188], [7.152, 9.695, 22.226], [0.04, 1.837, 16.869], [1.904, 7.029, 23.32], [5.305, 3.133, 19.548], [8.885, 6.575, 19.334], [7.295, 0.534, 17.151], [8.901, 0.308, 21.937], [3.715, 7.901, 18.37], [5.403, 1.78, 23.32], [8.251, 1.474, 18.555], [8.902, 1.78, 23.322], [5.401, 7.03, 23.322], [7.15, 5.883, 23.746], [0.222, 7.786, 18.15], [9.923, 2.555, 18.721], [6.13, 1.958, 16.312], [0.153, 0.632, 23.747], [1.903, 1.782, 23.32], [0.226, 5.607, 16.091], [7.197, 9.452, 20.047], [4.226, 2.905, 16.26], [7.15, 4.446, 22.222], [4.899, 7.4, 15.501], [0.153, 4.446, 22.221], [3.486, 9.701, 20.07], [4.957, 1.208, 19.266], [9.071, 3.319, 14.966], [8.991, 8.606, 19.384], [1.905, 5.56, 21.93], [10.463, 5.754, 18.223], [3.648, 8.323, 23.692], [8.901, 3.034, 21.738], [1.925, 8.232, 19.306], [8.695, 8.315, 13.245], [1.251, 4.617, 11.63], [7.634, 5.91, 16.718], [6.794, 6.729, 11.631], [7.18, 3.971, 15.937], [6.272, 7.186, 18.73], [3.586, 0.951, 16.621], [3.694, 9.073, 16.319], [0.27, 7.725, 15.591], [5.248, 6.25, 13.612], [0.277, 10.264, 16.152], [0.164, 1.616, 14.082], [6.81, 7.796, 16.374], [6.98, 4.181, 20.155], [3.486, 3.039, 18.171], [7.279, 7.382, 14.258], [8.913, 4.152, 17.98], [0.409, 1.415, 12.044]]}, "structure_after_r2SCAN": {"cell_angstrom": [10.5, 10.5, 29.0], "elements": "Si O O O O O O O O O Si Si O Si O O O O O Si O O Si Si Si O O Si O O O O O Si Si Si Si O O O Si O Si O O Si O Si O O O O O O O Si Si O O Si O Si Si O O Si O O O O O Si Hf Hf O Hf Hf O O O Hf O Hf O O O O O O O O O O O Hf Hf O O O O O O O O O O O Hf O O O Hf O Hf Hf O Hf O O Hf O Hf Hf O O Hf O O Hf O O Hf Hf O Hf O O O Hf O Hf O O Hf Hg O O O Dy O O Dy Hg Dy Hg O Dy O O O O Hg", "tags": "010010000000111110100001100110100011110101010110101010110010011000011110111212122212222222211122112221121221121212111212122211122111212111121221111111111111111111", "positions_angstrom": [[1.001, 0.464, 6.247], [0.428, 9.131, 9.992], [0.733, 9.462, 5.62], [10.414, 1.648, 5.905], [2.535, 9.35, 11.382], [9.079, 9.995, 8.584], [3.467, 5.588, 7.459], [7.79, 6.24, 5.259], [2.524, 7.428, 5.634], [0.857, 7.606, 7.572], [3.625, 1.691, 6.71], [9.263, 5.832, 5.841], [8.635, 1.695, 12.724], [3.666, 9.468, 12.495], [8.913, 0.906, 15.25], [7.594, 4.072, 12.278], [5.618, 4.6, 14.49], [1.061, 4.887, 7.808], [10.772, 9.644, 12.666], [0.24, 6.236, 8.201], [2.949, 3.075, 7.197], [9.174, 3.035, 7.938], [0.988, 7.881, 5.969], [7.906, 5.363, 11.309], [2.993, 4.461, 11.291], [4.939, 6.402, 5.31], [7.831, 2.153, 5.88], [9.498, 1.92, 14.141], [0.216, 6.296, 9.773], [4.55, 7.909, 7.391], [4.686, 1.586, 10.181], [6.599, 3.22, 7.938], [0.977, 0.293, 7.852], [2.572, 4.368, 8.071], [7.534, 2.518, 11.829], [0.045, 10.459, 9.123], [0.395, 5.919, 11.313], [7.235, 9.052, 10.463], [10.41, 6.859, 5.249], [4.929, 8.444, 12.118], [3.802, 6.824, 6.426], [7.803, 2.356, 10.228], [9.294, 2.764, 6.315], [7.974, 4.818, 9.747], [5.089, 1.95, 6.043], [5.721, 8.399, 10.654], [2.937, 4.252, 9.653], [7.906, 3.385, 8.915], [3.444, 2.996, 11.928], [3.947, 0.714, 7.944], [4.096, 0.514, 12.593], [9.305, 6.053, 7.466], [0.139, 1.308, 9.982], [6.349, 5.993, 7.42], [3.84, 5.624, 11.95], [4.556, 1.837, 11.754], [7.565, 9.588, 8.914], [6.233, 4.165, 5.484], [1.035, 7.277, 11.936], [6.339, 5.727, 5.814], [6.504, 0.295, 8.689], [4.955, 0.393, 9.137], [1.013, 8.835, 11.451], [2.498, 0.951, 5.799], [7.126, 8.416, 7.895], [6.422, 2.822, 6.351], [9.533, 4.225, 5.589], [9.404, 5.756, 11.866], [5.56, 7.128, 9.679], [6.063, 2.062, 12.308], [4.726, 9.498, 9.905], [5.906, 7.376, 8.126], [2.482, 4.384, 18.911], [1.107, 3.768, 15.256], [0.526, 9.79, 19.4], [9.327, 7.546, 22.684], [5.716, 9.046, 18.925], [2.323, 8.8, 21.1], [4.296, 4.915, 19.537], [2.326, 0.825, 21.294], [4.076, 10.212, 21.584], [5.826, 8.8, 21.102], [7.828, 5.853, 17.936], [0.579, 6.396, 23.108], [4.076, 3.589, 23.055], [9.326, 6.073, 21.298], [0.576, 8.836, 23.056], [5.824, 3.549, 21.098], [7.572, 3.588, 23.054], [7.575, 8.838, 23.059], [4.077, 1.149, 23.108], [2.374, 10.254, 17.327], [0.514, 4.691, 19.389], [1.882, 2.375, 18.74], [4.076, 4.961, 21.583], [0.576, 10.21, 21.586], [2.961, 3.536, 14.804], [6.414, 4.483, 17.183], [0.576, 3.587, 23.053], [7.575, 1.148, 23.113], [2.326, 3.55, 21.098], [3.052, 9.097, 13.954], [6.005, 9.915, 17.015], [4.077, 6.398, 23.111], [8.672, 9.667, 17.079], [9.325, 8.8, 21.102], [5.828, 0.824, 21.294], [3.51, 1.341, 18.063], [1.595, 4.52, 17.079], [5.825, 6.075, 21.295], [2.05, 6.638, 18.646], [7.575, 10.211, 21.588], [0.503, 2.279, 16.482], [2.327, 7.545, 22.682], [5.796, 3.665, 18.949], [9.438, 7.024, 18.56], [7.389, 1.031, 17.039], [9.325, 0.824, 21.299], [4.07, 8.286, 17.926], [5.826, 2.296, 22.682], [8.696, 1.972, 18.177], [9.326, 2.296, 22.683], [5.825, 7.546, 22.684], [7.574, 6.399, 23.108], [0.811, 8.276, 17.134], [10.328, 3.05, 18.224], [6.653, 2.307, 15.707], [0.576, 1.148, 23.109], [2.327, 2.297, 22.682], [0.744, 5.984, 15.253], [7.542, 9.96, 19.439], [4.704, 3.213, 15.728], [7.574, 4.961, 21.583], [5.094, 7.712, 15.198], [0.577, 4.961, 21.583], [3.967, 10.292, 19.422], [5.763, 1.735, 18.387], [9.541, 3.524, 14.462], [9.268, 8.992, 18.919], [2.329, 6.075, 21.292], [10.99, 6.257, 17.433], [4.072, 8.839, 23.054], [9.325, 3.55, 21.1], [2.262, 8.674, 18.774], [8.86, 8.942, 13.042], [1.363, 4.669, 11.664], [7.974, 6.342, 15.938], [6.881, 6.499, 11.71], [7.636, 4.32, 15.227], [6.787, 7.537, 18.222], [4.097, 1.257, 16.11], [4.043, 9.45, 16.001], [1.66, 7.544, 14.437], [5.355, 6.468, 13.351], [0.31, 10.389, 16.342], [0.629, 1.744, 13.869], [7.114, 8.277, 15.868], [7.453, 4.71, 19.505], [3.98, 3.404, 17.634], [7.152, 8.405, 13.736], [9.457, 4.624, 17.228], [0.742, 1.625, 11.84]]}, "notes_on_the_results": {"known_limit": "Where our DFT code holds a lanthanide's 4f shell in the core, it uses pslibrary's PAW files with an added f projector. That projector was set by agreement with VASP, so a repeat in VASP isn't wholly independent. "}, "run_times": ["melt and quench of 2 cells with the learned potential PET-MAD, 64 runs (162 atoms): 2,277 to 5,205 s each on 4 vCPUs (AMD EPYC, Intel Xeon).", "r²SCAN relaxation in our DFT code, 122 runs (162 atoms): 187 to 1,549 s each on 16 vCPUs (AMD EPYC, Intel Xeon).", "HSE06 single point in our DFT code, 3 runs (162 atoms): 560 to 1,473 s each on 16 vCPUs (AMD EPYC, Intel Xeon)."]}